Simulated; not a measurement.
{"formula": "K2NdP5O15", "space_group": "Cc", "property": "large polarons", "method": {"name": "r²SCAN, by Fröhlich's model and Feynman's solution of it, from the band masses, the Born charges and the vibrations at Γ", "program": "our DFT code", "known_error": "In our tests on six simple semiconductors and halides, the electrons' coupling lay within 20% of the value that follows from measurements in five (listed by Devreese, arXiv:cond-mat/0004497) and was half of it in CuCl (whose measured phonon we took from memory), and holes, edges of d or f bands and compounds of Pb, Bi or Po weren't tested; none of those tests used our PAW files with 4f in the core."}, "notes": ["With 4f held in the core, the band edges are those of the other electrons, and the real crystal may have a 4f level between them.", "Masses are in electron masses, at the polar phonons' energy from each band edge, and α is the Fröhlich coupling. The model leaves out short-range forces, which can trap a carrier whatever its α.", "Here k is in the reciprocal vectors of the cell that is given.", "The remaining notes are on the crystal's structure and ground state.", "Nd is calculated as trivalent, with its 4f electrons held in the core, so their moment and levels are left out. Its PAW file is pslibrary's, regenerated with an added f projector that was set by agreement with VASP.", "The gap in r²SCAN is usually too narrow, but the 4f levels that are left out, above all Pr's and Tb's, can really lie inside a wide gap, and make the real one narrower still."], "values": {"electron_frohlich_coupling": 3.73, "electron_polaron_binding_meV": 180, "electron_polaron_mass_m_e": 1.3, "hole_frohlich_coupling": null, "hole_polaron_binding_meV": null, "hole_polaron_mass_m_e": null, "mean_longitudinal_polar_phonon_meV": 46}, "structure": {"cell": {"a": 8.426, "b": 11.569, "c": 13.31, "beta": 90.7}, "sites": [["K", "4a", 0, 0.1167, 0], ["K", "4a", 0.1748, 0.1946, 0.3039], ["Nd", "4a", 0.1808, 0.4062, 0.8073], ["P", "4a", 0.0149, 0.1056, 0.7319], ["P", "4a", 0.1051, 0.391, 0.5283], ["P", "4a", 0.3604, 0.1269, 0.7154], ["P", "4a", 0.3673, 0.0764, 0.4989], ["P", "4a", 0.3738, 0.3035, 0.0487], ["O", "4a", 0.0168, 0.2276, 0.7676], ["O", "4a", 0.0333, 0.2645, 0.5205], ["O", "4a", 0.1801, 0.4154, 0.4295], ["O", "4a", 0.1942, 0.0584, 0.7239], ["O", "4a", 0.2052, 0.401, 0.6212], ["O", "4a", 0.2042, 0.0495, 0.465], ["O", "4a", 0.2585, 0.2329, 0.1048], ["O", "4a", 0.3239, 0.3648, 0.9557], ["O", "4a", 0.3567, 0.2398, 0.769], ["O", "4a", 0.3679, 0.1571, 0.5982], ["O", "4a", 0.4283, 0.484, 0.2902], ["O", "4a", 0.4467, 0.0372, 0.0424], ["O", "4a", 0.4516, 0.4031, 0.1192], ["O", "4a", 0.474, 0.1368, 0.4271], ["O", "4a", 0.4855, 0.0427, 0.745]], "relaxed_in": "r²SCAN", "starting_structure": "a calculated one from the Materials Project"}, "ground_state": {"method": "r²SCAN", "program": "our DFT code", "energy_above_hull_meV_per_atom": 5, "magnetic_order_without_4f_moments": "none"}, "notes_on_the_results": {"notes": ["ε∞ is 2.50 and ε₀ is 7.42, and 1/ε∞ − 1/ε₀, as a mean over directions, is 0.266. The longitudinal polar modes that screen most lie between 13 and 162 meV. One mean stands for them only roughly.", "Electrons, at Γ: the conductivity mass is 0.54, and α uses ⟨√m⟩² = 0.54. Summed over the polar modes, α is 3.73, and with a mean phonon of 46 meV the length √(ħ/2mω) is 12.4 Å. The polaron is bound by 180 meV, and its mass is 1.3.", "Holes, at the zone-boundary point k = (0, 1, 0): their bands are flat in some direction, so they have no mass, and the model doesn't apply."]}, "run_times": {"this_property": ["Our DFT code, r²SCAN DFPT Γ-point phonons, permittivity and Born charges with their ground state (46 atoms, 18 k-points): 8.4 min on one H100 GPU.", "Our DFT code, r²SCAN single point with band energies, 2 runs (46 atoms, 18 k-points, bands at 105 k-points): 2.0 to 2.7 min each on 16 vCPUs (Intel Xeon).", "Together these used 75 vCPU-minutes and 8.4 min of an H100."]}}